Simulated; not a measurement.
{"formula": "Mg2VO3", "space_group": "P-3m1", "property": "core-level shift in X-ray photoemission", "of": {"line": "Mg 2p", "reference": "magnesium, in space group 194"}, "method": {"name": "r²SCAN without a U or spin–orbit coupling, with a core electron taken out of one atom in a supercell of 144 atoms, and the valence electrons relaxed (ΔSCF). Our own script subtracts the reference crystal's result", "program": "VASP 6.6.1, with our DFT code and pydefect 0.10.1 for a charged supercell's images", "known_error": "Our only tests on magnets were ten lines of Fe, Co, Ni, NiO, Co₃Sn₂S₂, CuBi₂O₄ and VN (to which r²SCAN gives moments), of which divalent Cu's lay 1.5 eV below the measured one, and the others from 0.7 below to 0.4 above, while in ionic oxides without moments most lines were about 1 eV too high."}, "notes": ["The hole leaves the supercell charged. The screening part includes a correction of +0.44 eV for its periodic images, with the electrons' permittivity of 3.8 to 4.4 that our DFT code gives in PBEsol+U.", "Where Mg is bonded to oxygen or fluorine, as here, its line is less sure than usual. In our tests on oxides, a second code's shifts differed from VASP's by 0.3 to 0.5 eV.", "Counted from the valence band's top, as the known error's measurements of such crystals are too, a shift tells as much of that top as of the atom's charge. Counted from the Fermi level, as most spectra are, the line would lie higher by up to that top's real distance from the conduction band. The top is r²SCAN's, whose error differs between kinds of state, so a small shift between two crystals with unlike tops may be the functional's.", "A positive shift is a higher binding energy than the reference's. The initial-state part is from the level's depth in the ground state, and the screening part is positive where the hole is screened less well than in the reference. Satellites, vibrations and surfaces are left out.", "The level's depth is from the crystal's own cell, and the screening part from two runs of the supercell with the same settings, with the hole and without. There the hole's atom is a species of its own, and the others may have softer PAW files.", "The reference was calculated at its measured structure.", "The remaining notes are on the crystal's structure and ground state.", "In our tests on oxides, the gap in r²SCAN with a U missed measured ones by 0.5 eV on average, and was about as often too wide as too narrow.", "r²SCAN+U can choose the wrong magnetic order, or give one to a crystal that really has none."], "caution": "The crystal's structure or ground state is in some doubt; see the notes after the results.", "structure": {"cell": {"a": 2.983, "c": 7.427}, "sites": [["Mg", "2d", "1/3", "2/3", 0.3367], ["V", "1a", 0, 0, 0], ["O", "1b", 0, 0, 0.5], ["O", "2d", "1/3", "2/3", 0.8229]], "relaxed_in": "r²SCAN+U (U = 1 eV on V)", "starting_structure": "a calculated one from the Open Quantum Materials Database"}, "values": {"binding_energy_from_the_valence_band_top_eV": 51.25, "binding_energy_shift_eV": 1.75, "initial_state_part_eV": -0.33, "screening_part_eV": 2.08, "counted_from": "the valence band's top", "reference_counted_from": "the Fermi level"}, "ground_state": {"method": "r²SCAN+U", "program": "our DFT code", "energy_above_hull_meV_per_atom": 0, "magnetic_order": "antiferromagnetic"}, "notes_on_the_results": {"notes": ["The spins were started in the crystal's antiferromagnetic order, but without its U. The reference, magnesium, is calculated with no moments allowed, so any shift includes what the moments themselves do.", "The remaining notes are on the crystal's structure and ground state.", "The lowest calculated mixture of competing phases rests on the fitted energy of V, with which that metal's compounds are usually off by 0.1 eV for each of its atoms, and seldom by over 0.3. Alloys and other metal-rich compounds of V are left out in r²SCAN+U, and one of them might lower the mixture.", "A non-collinear magnetic order, of which none was calculated, is likely to be lower.", "In its magnetic order, a distortion strains the crystal by up to 0.3% and shifts atoms by up to 0.05 Å, which is averaged out in the structure that is given."]}, "run_times": {"this_property": ["Our DFT code, PBEsol+U DFPT permittivity and Born charges with their ground state (24 atoms, 80 k-points, further k-points of its own for the field's response, spin-polarised): 57 s on 16 vCPUs (AMD EPYC).", "pydefect, image-charge correction: 2 s on 4 vCPUs (AMD EPYC).", "Its runs, timed or not, include those on its reference."]}}